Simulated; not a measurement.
{"formula": "Ca5Au4Zn", "space_group": "P4/mmm", "property": "relaxed structure and formation energy", "method": {"name": "r²SCAN", "program": "dft", "known_error": "On alloys and other crystals with few anions or none in our tests, it missed measured formation enthalpies by 0.05 eV per atom and volumes by 1.5% on average. Its competing phases and elements may have used any of our builds. Put on one zero, their energies agreed within 0.13 meV per atom in nine of ten, but about one magnetic run in fifty ended in another state."}, "notes": ["A learned potential took the relaxation's first steps, and DFT finished it. No distortion of lower symmetry was looked for, except any that an order of spins or orbitals brings, so the crystal may be unstable against one.", "The values with spin–orbit coupling rest on a further run, with no atom moved. All the others leave it out.", "The hull is built from a list of measured and predicted phases of these elements, in the same method. Most of those were relaxed by a learned potential and then loosely by DFT, which in a few left the potential's cell as it was.", "In our tests the cohesive energies of 22 transition metals missed by 0.4 eV per atom on average, and a compound carries its elements' errors in proportion.", "The states at the Fermi level are averaged over about 0.1 eV.", "A label such as Ca1 counts that element's sites, in the structure's order.", "The formation energy is relative to fcc Ca, fcc Au and hcp Zn.", "Our list of phases has no other structure of this formula, so none was compared."], "structure": {"cell": {"a": 3.622, "c": 18.001}, "sites": [["Ca", "1a", 0, 0, 0], ["Ca", "2g", 0, 0, 0.1988], ["Ca", "2g", 0, 0, 0.3968], ["Au", "2h", 0.5, 0.5, 0.0992], ["Au", "2h", 0.5, 0.5, 0.2992], ["Zn", "1d", 0.5, 0.5, 0.5]], "relaxed_in": "r²SCAN", "before_relaxation": {"source": "a calculated one from the Alexandria database", "space_group": "P4/mmm", "cell": {"a": 3.669, "c": 18.023}, "sites": [["Ca", "1a", 0, 0, 0], ["Ca", "2g", 0, 0, 0.1984], ["Ca", "2g", 0, 0, 0.3966], ["Au", "2h", 0.5, 0.5, 0.0995], ["Au", "2h", 0.5, 0.5, 0.2999], ["Zn", "1d", 0.5, 0.5, 0.5]]}}, "values": {"formation_energy_eV_per_atom": -0.694, "energy_above_hull_meV_per_atom": 53, "cohesive_energy_eV_per_atom": 3.25, "band_gap_eV": 0.0, "states_at_fermi_level_per_eV_per_atom": 0.71, "unenhanced_sommerfeld_coefficient_mJ_per_K2_per_mol_of_atoms": 1.68, "density_g_per_cm3": 7.41, "volume_Å3_per_atom": 23.61, "magnetic_order": "none", "formation_energy_with_spin_orbit_eV_per_atom": -0.703, "band_gap_with_spin_orbit_eV": 0.0, "states_at_fermi_level_with_spin_orbit_per_eV_per_atom": 0.59, "dimensions_of_bonding": 3, "is_polar": false, "nearest_neighbours_Å": {"Ca–Au": 3.11, "Ca–Zn": 3.16}, "neighbours": {"Ca1": "8 Au at 3.12 Å and 6 Ca (2 at 3.58 and 4 at 3.62 Å)", "Ca2": "8 Au at 3.13 Å and 6 Ca (1 at 3.56, 1 at 3.58 and 4 at 3.62 Å)", "Ca3": "4 Au at 3.11 Å, 4 Zn at 3.16 Å and 6 Ca (1 at 3.56, 4 at 3.62 and 1 at 3.72 Å)", "Au1": "8 Ca (4 at 3.12 and 4 at 3.13 Å) and 6 Au (1 at 3.57, 1 at 3.60 and 4 at 3.62 Å)", "Au2": "8 Ca (4 at 3.11 and 4 at 3.13 Å), 5 Au (1 at 3.60 and 4 at 3.62 Å) and 1 Zn at 3.61 Å", "Zn": "8 Ca at 3.16 Å"}, "shortest_distances_of_other_pairs_Å": {"Zn–Zn": 3.62}, "lowest_mixture_of_other_formulas": [{"formula": "Ca5Au4", "space_group": "P2_1/c", "share_of_atoms": 0.45, "formation_energy_eV_per_atom": -0.795, "structure_is_from": "the Materials Project"}, {"formula": "CaAu", "space_group": "P2_1/m", "share_of_atoms": 0.4, "formation_energy_eV_per_atom": -0.853, "structure_is_by_analogy": true}, {"formula": "CaZn2", "space_group": "Imma", "share_of_atoms": 0.15, "formation_energy_eV_per_atom": -0.318, "structure_is_from": "the Materials Project"}], "energy_above_that_mixture_meV_per_atom": 53}, "notes_on_the_results": {"notes": ["No lower state came from starting with parallel spins."]}, "run_times": {"relaxation_and_ground_state": ["The learned potential PET-MAD, first guess at the structure, which DFT may not use (10 atoms): 10 s on 4 vCPUs (AMD EPYC).", "r²SCAN single point, 5 runs (10 atoms): from 8 s (128 k-points, light settings) to 20 s (50 k-points, spin-polarised) on 4 vCPUs (AMD EPYC), summing to 74 s.", "r²SCAN relaxation (10 atoms, 162 k-points, 4 steps): 11 s on 16 vCPUs (AMD EPYC).", "r²SCAN single point with band energies (10 atoms, 256 k-points, bands at 124 k-points): 10 s on 16 vCPUs (AMD EPYC).", "r²SCAN single point with density of states (10 atoms, 98 k-points, 784-point k-mesh for the density of states): 17 s on 4 vCPUs (AMD EPYC).", "r²SCAN+SOC single point with density of states (10 atoms, 98 k-points, 784-point k-mesh for the density of states): 35 s on 16 vCPUs (AMD EPYC).", "Together these used 22 vCPU-minutes."]}}